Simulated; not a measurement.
{"material": "amorphous SiO₂/largely crystalline HfO₂ with an oxide layer of 50% Lu and 50% Nb", "family": "dipole layers between amorphous silica and largely crystalline hafnia", "design": {"dopant": "Nb", "codopant": "Lu", "share": 50}, "added_cations_1e14_per_cm2": {"Lu": 3.63, "Nb": 3.63}, "method": "Learned potentials made this structure. NEP89 quenched the two films, and PET-MAD relaxed them, and then, with every mass set to 25 u, melted the middle of the stack at 5000 K, held it at 3200 K for 4.5 ps, cooled it to 1400 K in 9 ps and then to 100 K, and relaxed it. r²SCAN at 500 eV (PAW, Γ point, dipole correction) then relaxed it for up to 12 steps, towards 0.12 eV/Å. Atoms tagged 0 stayed where the potentials put them, and those tagged 2 moved as one body. The undoped stacks' and crystalline oxides' values were calculated beforehand in the DFT code, with the same PAW files. A threshold shift is the vacuum step of a blank, which is the same stack with a layer of HfO₂, less this stack's.", "check_against_measurements": "This method missed its check: for six elements, differences between mean shifts were 0.32 V off, where 0.25 was allowed and predicting no change gives 0.44. That supports a large change's direction, and not its size. The other quantities are unchecked. No measured shift was compared for Lu. No measured shift was compared for Nb.", "limits": "There is no silicon channel, gate metal or fixed charge, and the layer was put at the interface by hand. The potentials have no explicit long-range electrostatics. PET-MAD's energies favour large dipoles more than r²SCAN's do, so it probably exaggerates differences between layers. The slab's free faces can set its gap. The melt's height is fixed by an assumed volume for each oxide, which the added thickness mostly repeats.", "note": "This is one small glass. Its step scatters from glass to glass by 0.6 to 1.2 V, depending on the layer, so only the mean of many is a prediction. A state's shares are as the DFT code divides it among the atoms, and another division would give other shares.", "zero_of_the_shifts": "The blank only adds HfO₂ to HfO₂, which should shift nothing, yet its vacuum step lies 0.26 ± 0.05 V from that of the stack with no layer, for an unknown cause. So the zero of these shifts is unsure by about that much, and those from the blank were mostly more negative than the measured ones.", "threshold_shift_of_all_cells_V": {"mean": 0.104, "standard_error": 0.074, "cells": 128, "mean_from_the_stack_with_no_layer": 0.369}, "r2SCAN": {"vacuum_step_hafnia_less_silica_eV": -1.978, "slab_gap_eV": 3.42, "highest_filled_state_shares": {"Si": 0.0, "O": 0.95, "Hf": 0.04, "Lu": 0.01, "Nb": 0.0}, "lowest_empty_state_shares": {"Si": 0.02, "O": 0.32, "Hf": 0.03, "Lu": 0.01, "Nb": 0.62}, "threshold_shift_V": 0.435, "largest_force_left_eV_per_angstrom": 0.347, "dopants": {"Lu": {"effective_coordination_number": 4.74, "oxygen_bond_angstrom": 2.179, "share_of_its_oxygens_on_Si": 0.32, "share_of_its_oxygens_on_Hf": 0.53}, "Nb": {"effective_coordination_number": 4.62, "oxygen_bond_angstrom": 1.917, "share_of_its_oxygens_on_Si": 0.3, "share_of_its_oxygens_on_Hf": 0.5}}, "Si_O_Si_bridges": 43, "oxygens_on_one_Si": 10, "O_O_bonds": 0}, "structure_from_the_learned_potentials": {"cell_angstrom": [10.5, 10.5, 29.0], "elements": "Si O Si Si Si O O O O Si O O Si O O O O O Si O O Si O O Si Si O Si O Si O O O O Si O O Si O Si O O O Si Si O Si Si Si O Si O O O Si O O O O O O O O Si O O O O O Si O O Hf O Hf O O O O O O Hf O O O Hf Hf O Hf O O Hf Hf Hf O O Hf O Hf O O Hf Hf Hf O Hf O O O Hf O O Hf Hf Hf O O O O O O Hf O O Hf O O O O O O O O O O Hf O O Hf Hf O O O O O O O O Lu O Lu O O O O O O Nb O Nb O Lu O Lu Nb Nb O O", "tags": "000010011100010000011100110110011101101110000110110000111001101111001000221212122212212122222111211121122122221122122121122111222221111112111111111111111111111111111111", "positions_angstrom": [[8.664, 9.329, 6.175], [10.185, 8.838, 6.114], [7.684, 6.596, 6.028], [7.259, 2.282, 8.454], [7.451, 7.375, 11.458], [2.057, 10.131, 6.096], [5.978, 1.662, 7.661], [3.722, 6.255, 12.464], [6.158, 0.282, 12.022], [2.812, 2.4, 8.979], [9.453, 3.037, 5.182], [3.985, 9.291, 7.572], [4.941, 5.082, 6.202], [9.93, 10.453, 9.194], [10.035, 4.465, 7.431], [1.264, 8.725, 8.16], [8.048, 9.364, 7.695], [1.68, 3.224, 8.228], [7.469, 8.053, 8.495], [8.12, 6.116, 12.138], [3.701, 7.512, 9.884], [2.089, 0.822, 11.632], [6.226, 5.941, 5.685], [8.746, 0.332, 5.565], [5.24, 4.297, 9.106], [4.359, 7.346, 11.411], [8.416, 2.32, 7.339], [9.114, 0.891, 10.232], [4.267, 3.023, 8.94], [5.539, 1.998, 6.115], [4.389, 0.881, 5.844], [1.352, 7.294, 12.564], [0.28, 8.623, 10.796], [7.682, 1.322, 9.655], [3.386, 0.126, 6.886], [2.373, 2.479, 10.588], [0.501, 4.749, 9.942], [2.026, 5.938, 6.049], [1.679, 10.012, 12.588], [4.772, 10.18, 11.464], [6.785, 3.739, 8.995], [6.88, 1.986, 5.192], [7.811, 8.13, 5.427], [4.512, 8.522, 8.873], [0.859, 4.606, 8.345], [10.01, 2.222, 10.465], [7.563, 10.208, 12.588], [1.22, 8.806, 6.539], [2.204, 6.088, 13.105], [4.852, 4.778, 10.571], [9.922, 4.499, 5.802], [8.8, 5.603, 5.406], [1.813, 5.718, 7.65], [5.887, 7.891, 8.354], [0.687, 8.748, 12.386], [1.884, 4.628, 12.419], [5.9, 7.052, 11.186], [4.932, 5.23, 7.805], [3.539, 5.602, 5.583], [1.797, 0.084, 10.169], [8.806, 0.238, 11.67], [0.9, 5.006, 5.285], [4.888, 9.803, 9.89], [0.731, 9.526, 9.522], [8.0, 7.94, 10.012], [6.764, 4.63, 15.766], [4.967, 3.49, 5.891], [1.839, 7.519, 5.796], [4.248, 8.801, 12.161], [8.409, 1.913, 5.768], [7.998, 6.759, 7.643], [3.024, 1.074, 8.129], [6.404, 5.221, 22.293], [7.515, 3.471, 22.002], [3.193, 9.775, 16.897], [10.236, 10.469, 21.805], [10.194, 2.811, 19.013], [7.846, 1.722, 23.816], [5.189, 2.194, 16.118], [5.037, 1.719, 23.768], [10.236, 3.464, 21.8], [3.739, 10.468, 23.391], [1.088, 8.446, 20.206], [2.267, 10.468, 21.999], [7.517, 10.473, 22.003], [6.025, 1.756, 17.867], [1.152, 1.718, 22.282], [7.47, 0.505, 17.298], [1.154, 8.718, 22.284], [2.595, 8.719, 23.814], [2.594, 1.721, 23.807], [8.991, 3.468, 23.389], [1.153, 5.217, 22.283], [9.658, 6.866, 16.665], [3.303, 3.193, 14.272], [0.613, 5.54, 19.934], [6.404, 8.723, 22.291], [10.026, 0.911, 15.752], [5.329, 6.98, 19.633], [0.35, 3.201, 16.543], [4.988, 10.471, 21.808], [9.077, 6.272, 20.023], [9.226, 9.668, 15.141], [8.991, 10.471, 23.391], [7.848, 5.22, 23.818], [0.518, 9.333, 18.517], [10.289, 1.719, 23.761], [5.038, 5.22, 23.767], [2.266, 6.968, 22.0], [6.401, 1.722, 22.292], [10.093, 8.901, 13.566], [4.776, 10.44, 17.991], [3.74, 6.968, 23.392], [3.737, 3.468, 23.391], [3.907, 0.102, 19.928], [10.234, 6.967, 21.801], [5.037, 8.718, 23.764], [2.495, 0.551, 15.684], [2.594, 5.218, 23.813], [3.885, 6.496, 18.174], [9.522, 0.09, 18.629], [8.993, 6.969, 23.392], [7.847, 8.725, 23.818], [9.013, 5.387, 18.117], [3.961, 3.462, 19.907], [2.944, 1.769, 20.355], [4.986, 6.969, 21.808], [10.289, 5.217, 23.757], [4.986, 3.469, 21.809], [2.266, 3.47, 21.996], [10.289, 8.714, 23.76], [6.527, 6.931, 17.979], [9.271, 7.857, 18.914], [2.426, 3.72, 18.525], [5.475, 1.601, 19.86], [2.38, 6.95, 19.586], [2.161, 8.1, 17.806], [7.516, 6.972, 22.008], [6.931, 4.91, 17.721], [9.29, 1.718, 17.498], [0.126, 8.711, 16.56], [6.456, 8.614, 20.11], [7.004, 5.531, 20.103], [2.175, 10.493, 18.552], [9.664, 3.84, 12.744], [8.189, 8.327, 16.286], [1.067, 5.943, 17.215], [2.123, 6.075, 14.705], [3.933, 3.657, 12.064], [3.746, 0.912, 11.851], [7.52, 9.042, 18.217], [7.8, 0.111, 14.114], [1.25, 1.937, 12.611], [7.713, 2.963, 17.82], [3.778, 8.424, 19.988], [5.341, 3.807, 18.431], [7.504, 8.604, 12.506], [0.696, 4.112, 18.179], [9.259, 5.926, 15.093], [0.413, 3.529, 11.486], [3.657, 8.136, 15.762], [1.391, 2.046, 14.882], [4.152, 5.186, 16.037], [8.027, 4.906, 13.764], [2.908, 6.589, 16.428], [4.929, 3.736, 15.106], [5.738, 3.921, 13.402], [3.656, 5.432, 20.331]]}, "structure_after_r2SCAN": {"cell_angstrom": [10.5, 10.5, 29.0], "elements": "Si O Si Si Si O O O O Si O O Si O O O O O Si O O Si O O Si Si O Si O Si O O O O Si O O Si O Si O O O Si Si O Si Si Si O Si O O O Si O O O O O O O O Si O O O O O Si O O Hf O Hf O O O O O O Hf O O O Hf Hf O Hf O O Hf Hf Hf O O Hf O Hf O O Hf Hf Hf O Hf O O O Hf O O Hf Hf Hf O O O O O O Hf O O Hf O O O O O O O O O O Hf O O Hf Hf O O O O O O O O Lu O Lu O O O O O O Nb O Nb O Lu O Lu Nb Nb O O", "tags": "000010011100010000011100110110011101101110000110110000111001101111001000221212122212212122222111211121122122221122122121122111222221111112111111111111111111111111111111", "positions_angstrom": [[8.664, 9.329, 6.175], [10.185, 8.838, 6.114], [7.684, 6.596, 6.028], [7.259, 2.282, 8.454], [7.555, 7.343, 11.423], [2.057, 10.131, 6.096], [5.978, 1.662, 7.661], [3.764, 6.288, 12.458], [6.285, 0.295, 12.062], [2.867, 2.439, 8.924], [9.453, 3.037, 5.182], [3.985, 9.291, 7.572], [4.941, 5.082, 6.202], [9.925, 10.378, 9.168], [10.035, 4.465, 7.431], [1.264, 8.725, 8.16], [8.048, 9.364, 7.695], [1.68, 3.224, 8.228], [7.469, 8.053, 8.495], [8.366, 6.138, 12.035], [3.762, 7.512, 9.921], [2.182, 0.332, 11.711], [6.226, 5.941, 5.685], [8.746, 0.332, 5.565], [5.272, 4.304, 9.09], [4.504, 7.269, 11.403], [8.416, 2.32, 7.339], [9.154, 0.866, 10.187], [4.338, 3.011, 8.855], [5.539, 1.998, 6.115], [4.389, 0.881, 5.844], [1.176, 6.786, 12.35], [0.296, 8.438, 10.686], [7.712, 1.337, 9.663], [3.386, 0.126, 6.886], [2.518, 2.604, 10.516], [0.576, 4.732, 9.96], [2.026, 5.938, 6.049], [1.917, 9.44, 12.512], [4.963, 10.096, 11.455], [6.815, 3.747, 8.992], [6.88, 1.986, 5.192], [7.811, 8.13, 5.427], [4.512, 8.522, 8.873], [0.859, 4.606, 8.345], [10.14, 2.147, 10.334], [7.705, 10.159, 12.588], [1.22, 8.806, 6.539], [2.302, 5.882, 13.042], [4.854, 4.737, 10.558], [9.922, 4.499, 5.802], [8.8, 5.603, 5.406], [1.813, 5.718, 7.65], [5.887, 7.891, 8.354], [0.727, 8.335, 12.25], [2.159, 4.333, 12.519], [6.029, 6.888, 11.17], [4.932, 5.23, 7.805], [3.539, 5.602, 5.583], [1.798, -0.028, 10.176], [8.905, 0.203, 11.628], [0.9, 5.006, 5.285], [4.994, 9.788, 9.871], [0.706, 9.453, 9.5], [8.033, 7.978, 9.99], [7.277, 4.304, 15.438], [4.967, 3.49, 5.891], [1.839, 7.519, 5.796], [4.531, 8.717, 12.168], [8.409, 1.913, 5.768], [7.998, 6.759, 7.643], [3.024, 1.074, 8.129], [7.354, 4.826, 21.828], [8.465, 3.076, 21.537], [4.14, 9.536, 16.392], [11.187, 10.074, 21.34], [11.03, 2.607, 18.713], [8.796, 1.327, 23.351], [5.921, 1.766, 15.755], [5.987, 1.324, 23.303], [11.186, 3.069, 21.336], [4.689, 10.073, 22.926], [2.003, 8.062, 19.701], [3.217, 10.073, 21.534], [8.467, 10.078, 21.538], [6.941, 1.367, 17.401], [2.102, 1.323, 21.817], [8.466, 0.08, 16.897], [2.104, 8.323, 21.819], [3.545, 8.324, 23.349], [3.544, 1.326, 23.342], [9.942, 3.073, 22.924], [2.104, 4.822, 21.818], [10.594, 6.577, 16.214], [3.878, 2.787, 14.035], [1.54, 5.114, 19.598], [7.354, 8.328, 21.826], [10.73, 0.668, 15.403], [6.079, 6.6, 19.201], [1.149, 2.944, 16.226], [5.938, 10.076, 21.343], [9.954, 5.933, 19.608], [9.577, 9.532, 15.032], [9.941, 10.076, 22.926], [8.798, 4.824, 23.354], [1.433, 9.097, 18.079], [11.239, 1.324, 23.296], [5.988, 4.825, 23.302], [3.216, 6.573, 21.536], [7.351, 1.327, 21.827], [10.157, 8.65, 13.389], [5.779, 10.028, 17.54], [4.69, 6.572, 22.928], [4.687, 3.073, 22.926], [4.858, -0.306, 19.458], [11.184, 6.572, 21.336], [5.988, 8.323, 23.299], [3.208, 0.222, 15.264], [3.545, 4.823, 23.348], [4.698, 6.146, 17.625], [10.563, -0.065, 18.367], [9.944, 6.574, 22.927], [8.798, 8.33, 23.353], [9.923, 5.1, 17.708], [4.876, 3.087, 19.467], [3.919, 1.371, 19.934], [5.936, 6.574, 21.343], [11.24, 4.822, 23.292], [5.936, 3.074, 21.344], [3.217, 3.075, 21.531], [11.24, 8.319, 23.295], [7.326, 6.545, 17.604], [10.111, 7.558, 18.575], [3.323, 3.304, 18.117], [6.434, 1.212, 19.384], [3.138, 6.522, 18.985], [3.046, 7.928, 17.184], [8.466, 6.577, 21.543], [7.836, 4.574, 17.346], [10.207, 1.472, 17.192], [0.78, 8.558, 16.222], [7.282, 8.215, 19.722], [7.95, 5.101, 19.648], [3.166, 10.195, 18.109], [9.974, 3.622, 12.622], [8.922, 7.868, 15.985], [2.004, 5.743, 17.186], [2.237, 6.15, 14.651], [4.114, 3.307, 11.896], [3.795, 0.717, 11.788], [8.309, 8.603, 17.881], [8.07, -0.003, 14.104], [1.412, 1.539, 12.492], [8.586, 2.62, 17.312], [4.63, 8.03, 19.452], [6.244, 3.436, 17.999], [7.524, 8.572, 12.462], [1.602, 3.813, 17.853], [9.837, 5.503, 14.875], [0.68, 3.356, 11.32], [4.652, 7.899, 15.235], [2.0, 1.73, 14.608], [4.677, 4.95, 15.277], [8.43, 4.742, 13.531], [3.776, 6.448, 15.928], [5.577, 3.332, 14.746], [6.26, 3.528, 13.054], [4.547, 5.091, 19.811]]}, "run_times": ["melt and quench of 2 cells with the learned potential PET-MAD, 64 runs (168 atoms): 2,389 to 7,216 s each on 4 vCPUs (AMD EPYC, Intel Xeon).", "r²SCAN relaxation, 128 runs (168 atoms): 129 to 948 s each on 16 vCPUs (AMD EPYC, Intel Xeon).", "HSE06 single point, 4 runs (168 atoms): 418 to 875 s each on 16 vCPUs (AMD EPYC, Intel Xeon)."]}